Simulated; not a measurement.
{"fragment": "RhCl2", "formula": "RhCl2", "covered_by": "Cl*, 4 in the cell, or 3.7 a nm²", "face": "Rh(211)", "about": "Part of a network of reactions for the thermal atomic layer deposition of Rh on itself. The slab was cut from the crystal at rev-vdW-DF2's lattice (a = 3.811 Å), and is 8.4 Å thick, with its lowest 50% of atoms held. It has (111) terraces three atoms wide, between (100) steps. In rev-vdW-DF2's tests of this slab with Cl, CO and an adatom, a finer k-mesh than the energies' moved an energy of adsorption by up to 0.02 eV (1.3%), a wider cell (where the site was the same) by 0.006 eV (0.4%), and more held layers by 0.03 eV (1.7%), where the percentages are of those energies' mean size. The clean slab has no moment in rev-vdW-DF2, but r²SCAN+rVV10 has a magnetic state that is 2 meV an atom lower, which isn't used.", "method": "Plane-wave PAW DFT in our DFT code. rev-vdW-DF2 made the structures and vibrations, from starts that learned potentials proposed, and r²SCAN+rVV10, optB88-vdW and RPBE are single points on those structures. optB88-vdW is close kin to rev-vdW-DF2, so their agreement shows little. RPBE has no dispersion, so it binds large fragments too weakly, to the slab and to each other. A star marks what is adsorbed. Energies are electronic, with no zero-point energy unless they say so. PET-MAD ran with D3 dispersion. The slab is Rh72, with its lowest 36 atoms held, in a cell of 1.07 nm² by 25 Å, with a dipole correction. Its k-mesh is 2×2 shifted for structures and 3×3 for energies, which are extrapolated from a Gaussian smearing of 0.2 eV. Each energy had a search for lower electronic states. rev-vdW-DF2's also tested for a magnet, and the other methods have spin only where it found one. In a bond or a structure the slab's atoms are marked (s) and the layer's (l), and z is from the slab's highest atom under the layer alone. Atoms count as bonded within 1.22 times the sum of their covalent radii plus 0.1 Å, and hollows of different stacking aren't told apart. Wavenumbers are with the slab held still, so by the reduced mass the stretch of a bond to one of its atoms is too low, by up to about half where that atom is much the lighter. The layer is held still too, so the stretch of a heavy atom's bond to one of its light atoms can be several times too low. The layer's copies are spectators, and whatever the equation names is added to them. Every structure has that same count, which stay whole on the slab but are arranged anew, and its energy is taken against the layer alone, as its own search arranged it, which needn't be the lowest way. What is added can squeeze the spectators into the rest of a small cell, which can cost more than on a wide face at this coverage. Only a metal atom that is added, bare or in a complex, may bond to spectators, and not if one of its ligands is their like. Any other bond to one counts as another species, and so as another step. Whether such a layer would form, or last at a process's temperature, isn't tested here.", "the_layer_alone_in_rev-vdW-DF2": {"copies_by_their_bonds": {"Cl to 2 Rh": 3, "Cl to 3 Rh": 1}}, "known_errors": ["Against 9 binding energies of H, O and small molecules on Ru, Rh and Ir, derived from measurements, the mean absolute error was 0.33 eV (29% of the mean size) in rev-vdW-DF2, 0.49 (43%) in r²SCAN+rVV10, 0.33 (29%) in optB88-vdW and 0.29 (25%) in RPBE. In rev-vdW-DF2, all of them were too strong. RPBE's error is mostly that of NH₃ and two alkanes, which it binds too weakly or not at all. In rev-vdW-DF2, 7 differences between them of over 0.2 eV (0.61 on average) were 25% off, and 100% had the right sign. So rev-vdW-DF2 missed our pass mark (0.2 eV and 25%, with differences under 50% off and 85% right in sign). Trends between faces are barely tested. No measured case had a halogen, a precursor or a large ligand, or was on Mo or a compound.", "In all 26 whole reactions that were checked against tabulated enthalpies (of metal halides, carbonyls and RuO₄), all four methods put the way from the gaseous precursor to the film too far uphill, by a mean 1.6 to 1.9 eV a molecule (47% to 57% of the mean size). Their spread doesn't show this error, and how it's shared among the steps is unknown.", "That check is of clean faces. Among spectators only two values were checked, water's binding among O on Ru and CO's barrier to burning among O on Rh (with 0.44 of a layer, against the measured 0.5), and the mean absolute error was 0.18 eV (20% of the mean size) in rev-vdW-DF2, 0.33 (37%) in r²SCAN+rVV10, 0.18 (21%) in optB88-vdW and 0.27 (30%) in RPBE. These are too few for a pass.", "A lower arrangement may exist. A fragment that is no step's reactant has seldom had such a start.", "Of 161 random states and tops on covered faces, a search twice as long from another seed found one lower by over 0.1 eV for 29 (18%), by 1.12 eV at most, and only a higher one for 25. It found one for 1 of the 2 that had none.", "In 14 random cases with no spin in the narrower cells, VASP's r²SCAN+rVV10 gave the saddles' heights over their two ends within 0.008 eV of this program's on average (1.0% of their mean size), and 0.04 eV at worst."], "search": "The learned potential PET-MAD relaxed 68 starts, and then 32 changes to the lowest. Some were set aside, as it bonded to a spectator (11 starts); it broke up (1 start). Another learned potential relaxed the lowest again. DFT relaxed 5 of the proposed structures.", "reaction": "Rh(solid) + 2 HCl(g) → RhCl2* + H2(g)", "its_energy_eV": {"covered": {"rev-vdW-DF2": -1.9, "r²SCAN+rVV10": -2.23, "optB88-vdW": -1.98, "RPBE": -0.74, "range": "1.49 eV, 87% of their mean size (0.33 eV without RPBE)", "signs": "agree"}, "clean": {"rev-vdW-DF2": -2.42, "r²SCAN+rVV10": -2.8, "optB88-vdW": -2.48, "RPBE": -1.46}}, "rise_from_the_clean_face_eV": {"rev-vdW-DF2": 0.52, "r²SCAN+rVV10": 0.57, "optB88-vdW": 0.5, "RPBE": 0.72, "range": "0.22 eV, 38% of their mean size (0.07 eV without RPBE)", "signs": "agree"}, "in_rev-vdW-DF2": {"bonded": "Rh to 5 Rh; Cl to 1 Rh (×2)", "bonded_on_the_clean_face": "Rh to 5 Rh; Cl to 1 Rh; Cl to 2 Rh", "bonds_to_the_slab_Å": {"Rh1–Rh(s)": [2.55, 2.63, 2.65, 2.67, 2.67], "Cl2–Rh(s)": [2.41], "Cl3–Rh(s)": [2.39]}, "own_bonds_Å": {"Rh1–Cl2": 2.35, "Rh1–Cl3": 2.34}, "bader_charge_e": -0.43, "bader_charges_e": {"Rh1": 0.3, "Cl2": -0.36, "Cl3": -0.37}, "work_function_eV": {"the_layer_alone": 5.69, "with_it": 5.71}, "wavenumbers_cm-1": "53 70 105 120 151 184 195 242 284", "to_the_nearest_spectators_Å": ["Cl3–Cl(l) 3.63", "Cl2–Cl(l) 3.67", "Rh1–Cl(l) 4.39"], "structure_Å": "Rh1 0.00 0.00 0.72; Cl2 -0.61 2.15 1.43; Cl3 0.64 -1.73 2.16; Rh(s) -0.95 0.76 -1.52; Rh(s) 1.16 -0.95 -1.47; Rh(s) 1.50 1.60 -0.80; Rh(s) -0.16 -2.59 0.08; Rh(s) -2.34 -0.92 -0.04; Rh(s) -0.63 3.27 -0.70; Cl(l) -1.64 -4.39 1.21; Cl(l) 1.12 5.37 1.83; Cl(l) -4.12 -1.28 1.54"}, "run_times": ["a search for a fragment's layers with the learned potential PET-MAD (90 atoms): 3,252 s on 16 vCPUs (AMD EPYC).", "anneals by molecular dynamics, and relaxations with a learned potential, and not DFT (76 atoms): 78 s on one shared H100.", "relaxations with a learned potential, and not DFT, 2 runs (76 to 79 atoms): 1 s each on one shared H100.", "rev-vdW-DF2 relaxation of a slab in our DFT code, 9 runs (76 to 79 atoms): 85 to 330 s each on 16 vCPUs (AMD EPYC, Intel Xeon).", "rev-vdW-DF2 single point on a slab in our DFT code, with a search for lower electronic states, 3 runs (76 to 79 atoms): 54 to 505 s each on 16 vCPUs (AMD EPYC, Intel Xeon).", "a search for a fragment's poses with the learned potential PET-MAD (75 atoms): 397 s on 16 vCPUs (Intel Xeon).", "a search for a fragment's poses among spectators with the learned potential PET-MAD (79 atoms): 343 s on 16 vCPUs (AMD EPYC).", "r²SCAN+rVV10 single point on a slab in our DFT code, with a search for lower electronic states, 2 runs (76 to 79 atoms): 251 to 529 s each on 16 vCPUs (AMD EPYC, Intel Xeon).", "optB88-vdW single point on a slab in our DFT code, with a search for lower electronic states, 2 runs (76 to 79 atoms): 70 to 82 s each on 16 vCPUs (AMD EPYC).", "RPBE single point on a slab in our DFT code, with a search for lower electronic states, 2 runs (76 to 79 atoms): 57 to 58 s each on 16 vCPUs (AMD EPYC).", "rev-vdW-DF2 force constants of an adsorbate by finite differences in our DFT code (79 atoms): 897 s on 16 vCPUs (Intel Xeon)."]}